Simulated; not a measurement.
{"film": "amorphous Ga₂O₃", "defect": "an oxygen vacancy", "method": "Plane-wave PAW DFT in VASP 6.6.1, with the potentials In_d, Ga_d_GW, Zn, O and H, at 450 eV, in a periodic amorphous cell of about 72 metal atoms, made self-consistent at the one k-point (¼, ¼, ¼). Each run begins with a rough one in PBEsol, which in a charged cell gives a BRMIX warning, as it starts from neutral atoms. Every run is a single point at a structure that r²SCAN relaxed in our DFT code, in a cell that a learned potential had quenched. A defect's structure is a minimum from a search about one site. It needn't be the lowest there, nor its charge the stable one. The cell has one defect for about 100 O, and a uniform background cancels any charge. Its O are matched to the perfect film's by the least movement, which also names any vacant site, and a distance from the defect is from the nearest of that site and its H. r²SCAN and LAK are meta-GGAs, and HSE06 is a screened hybrid. A hyperfine coupling, as ESR or ENDOR sees it, is between the cell's one unpaired electron and a nucleus, with the atoms at rest, scalar relativity and no spin–orbit coupling. It has an isotropic (Fermi contact) part and a dipolar one, and its principal values include both. The core's polarisation is included for O, and left out for the metals. The nuclear g-factors are 5.586 for ¹H, −0.758 for ¹⁷O, 1.231 for ¹¹⁵In, 1.344 for ⁶⁹Ga and 0.350 for ⁶⁷Zn, from PySCF's table. An atom's spin is that within its own sphere, so the atoms' spins add up to less than one, and H's small sphere holds only about 37% of a neutral H atom's. The spread is the share of the atoms over which the spin lies, by the participation ratio of their spins' sizes. The pattern's standard deviation is that in field of all the ESR lines together, resolved splittings included, from the couplings of all the cell's In, Ga and H, taken as those isotopes, over all directions, at a g of 2 and in a much greater field. It isn't one line's width, and where one nucleus gives most of it, ESR may see separate lines. In, Ga and Zn count as bonded to O within 2.65, 2.35 and 2.5 Å, and to H within 2.45, 2.2 and 2.25, and H to O within 1.3.", "film's_making": "The film is modelled by 8 cubic, periodic and stoichiometric cells of 180 atoms, with no surface and no hydrogen of their own. A learned potential cooled each from a melt, at 10 K/ps from 1,900 to 700 K, at no pressure. r²SCAN relaxed the cells to zero pressure, though a cube keeps a shear stress of about 1 GPa, and aged them: it put a vacancy (neutral, and +2) or a proton at each O, or a hydride beside each metal atom, relaxed, undid that and relaxed again, and kept any form that was over 0.04 eV lower with no O–O or metal–metal bond. A wider search can still find lower ones. A sputtered or ALD film isn't made so, and its structure may differ.", "known_errors": "Such a form is almost never the stable one, and many sites have none. Of about 2,100, 99% lay over the mean of the two neighbouring charges in HSE06, and a neutral H atom by 1.7 to 3.2 eV. In eight small radicals in r²SCAN, each element's largest principal values were on average within 3% of those of PySCF with all electrons. In another, whose spin lies in a p orbital of O, r²SCAN's isotropic part there was 50% too large, and HSE06's 4%. At a Zn with spin in its d shell, the core's term that is left out can exceed the isotropic coupling. In six defects' cells in r²SCAN, four k-points moved the largest isotropic coupling by at most 3%, though in three the gap closed, so a larger cell, which wasn't tried, might not hold the electron so. LAK's and HSE06's values are at r²SCAN's structure, and would differ at their own. No second code has repeated a film.", "lab_check": "Against the largest principal values at ten nuclei, of interstitial Zn in ZnSe, H in CaF₂, muonium in MgO and the radicals ZnH, GaO and InO, HSE06's median miss was 5%, with eight within 30%, which passes our bars of 15% and three quarters. r²SCAN's was 5%, and LAK's 6%. But the only Ga and In among them, in GaO and InO, were 46 and 68% too small in HSE06, 30 and 44% in r²SCAN, and 10 and 12% in LAK. We found no measured coupling of a vacancy, or in a film.", "series": "Hyperfine couplings: oxygen vacancies in amorphous Ga₂O₃", "cell": {"name": "cell 8, site 156, from a later search", "atoms_with_no_defect": "Ga72 O108", "side_Å": 12.96, "film's_density_g/cm³": 5.26}, "charge": "+1", "metals_about_the_vacant_site_in_the_perfect_film": "Ga3", "atoms_within_4_Å_of_the_defect_or_described_below,_by_their_numbers_in_this_cell,_xyz_in_Å": "the vacant site: 0.00 0.00 0.00; Ga 56: -1.47 1.11 -0.49; O 150: 1.74 0.28 1.31; Ga 20: 0.67 -1.12 1.80; O 170: -0.65 -2.28 1.04; Ga 14: 1.23 -1.03 -2.04; Ga 1: -1.64 -2.07 -0.55; O 95: -2.54 -0.48 -0.76; O 172: -0.22 -2.18 -1.71; O 91: 0.46 0.43 -2.76; O 151: -1.98 1.81 1.13; Ga 68: 1.65 2.14 1.10; O 110: 0.36 2.94 0.04; O 158: 2.71 -1.05 -0.97; O 161: -0.28 -0.44 3.24; Ga 58: -1.54 0.98 2.76; Ga 39: 3.35 0.10 0.31; O 98: -0.03 2.29 2.60; O 135: -1.98 2.54 -1.55; O 163: 3.07 1.88 -0.16; O 108: 1.94 -2.40 1.94; Ga 18: -0.93 3.48 1.37; O 173: -2.80 -0.47 2.62; Ga 9: -4.31 -0.61 -1.47; Ga 3: -2.52 4.46 -1.00", "electrons": "one more than O²⁻, OH⁻, H⁻ and H₂ need", "spin's_spread": {"r²SCAN": 0.026, "LAK": 0.026, "HSE06": 0.023}, "atom_with_the_most_spin_in_its_sphere": {"r²SCAN": "Ga 56", "LAK": "Ga 56", "HSE06": "Ga 56"}, "nuclei,_which_are_any_H_and_the_atoms_with_the_most_spin_or_contact_density": [{"nucleus": "⁶⁹Ga of atom 56", "neighbours": "O at 1.83, 1.85 and 1.94 Å; nearest metal Ga at 3.06 Å", "from_the_defect_Å": 1.91, "in_the_perfect_film": "O at 1.81, 1.84, 1.90 and 1.90 Å; nearest metal Ga at 3.07 Å", "moved_from_there_Å": 0.12, "spin_in_s,_p_and_d": {"r²SCAN": "0.149 0.111 0.002", "LAK": "0.154 0.111 0.000", "HSE06": "0.154 0.113 0.005"}, "isotropic_coupling_MHz": {"r²SCAN": 2946, "LAK": 3082, "HSE06": 2999}, "principal_values_MHz": {"r²SCAN": [2876, 2877, 3084], "LAK": [3007, 3009, 3231], "HSE06": [2926, 2928, 3142]}}, {"nucleus": "¹⁷O of atom 151", "neighbours_(and_how_many_O_each_metal_has)": "Ga at 1.83 Å (3 O), Ga at 1.88 Å (5 O), Ga at 1.98 Å (5 O)", "from_the_defect_Å": 2.91, "in_the_perfect_film": "Ga at 1.81 Å (4 O), Ga at 1.88 Å (5 O), Ga at 1.99 Å (5 O)", "moved_from_there_Å": 0.04, "spin_in_s,_p_and_d": {"r²SCAN": "0.004 0.063 0.000", "LAK": "0.004 0.064 0.000", "HSE06": "0.005 0.061 0.000"}, "isotropic_coupling_MHz": {"r²SCAN": -39.6, "LAK": -41.0, "HSE06": -38.9}, "principal_values_MHz": {"r²SCAN": [-26.5, -26.9, -65.4], "LAK": [-28.3, -29.0, -65.7], "HSE06": [-25.9, -26.2, -64.5]}}, {"nucleus": "¹⁷O of atom 95", "neighbours_(and_how_many_O_each_metal_has)": "Ga at 1.84 Å (4 O), Ga at 1.90 Å (5 O), Ga at 1.94 Å (3 O)", "from_the_defect_Å": 2.7, "in_the_perfect_film": "Ga at 1.86 Å (4 O), Ga at 1.90 Å (4 O), Ga at 1.90 Å (5 O)", "moved_from_there_Å": 0.04, "spin_in_s,_p_and_d": {"r²SCAN": "0.014 0.048 0.000", "LAK": "0.013 0.053 0.000", "HSE06": "0.014 0.046 0.000"}, "isotropic_coupling_MHz": {"r²SCAN": -131, "LAK": -128, "HSE06": -133}, "principal_values_MHz": {"r²SCAN": [-121, -121, -151], "LAK": [-118, -119, -148], "HSE06": [-123, -123, -153]}}, {"nucleus": "⁶⁹Ga of atom 9", "neighbours": "O at 1.82, 1.85, 1.90, 1.92 and 2.25 Å; nearest metal Ga at 2.82 Å", "from_the_defect_Å": 4.59, "in_the_perfect_film": "O at 1.81, 1.86, 1.90, 1.93 and 2.18 Å; nearest metal Ga at 2.81 Å", "moved_from_there_Å": 0.04, "spin_in_s,_p_and_d": {"r²SCAN": "0.007 0.006 0.001", "LAK": "0.006 0.006 0.001", "HSE06": "0.006 0.006 0.001"}, "isotropic_coupling_MHz": {"r²SCAN": 137, "LAK": 123, "HSE06": 119}, "principal_values_MHz": {"r²SCAN": [133, 133, 146], "LAK": [118, 119, 132], "HSE06": [114, 114, 127]}}, {"nucleus": "⁶⁹Ga of atom 20", "neighbours": "O at 1.81, 1.84, 1.85 and 1.91 Å; nearest metal Ga at 3.05 Å", "from_the_defect_Å": 2.23, "in_the_perfect_film": "O at 1.86, 1.89, 1.92, 1.98 and 2.01 Å; nearest metal Ga at 3.12 Å", "moved_from_there_Å": 0.25, "spin_in_s,_p_and_d": {"r²SCAN": "0.003 0.002 0.001", "LAK": "0.002 0.000 0.001", "HSE06": "0.002 0.002 0.001"}, "isotropic_coupling_MHz": {"r²SCAN": 54.0, "LAK": 39.4, "HSE06": 39.3}, "principal_values_MHz": {"r²SCAN": [51.7, 51.8, 58.6], "LAK": [37.3, 37.6, 43.3], "HSE06": [36.7, 36.9, 44.1]}}, {"nucleus": "⁶⁹Ga of atom 3", "neighbours": "O at 1.84, 1.89, 1.93, 2.03 and 2.07 Å; nearest metal Ga at 2.91 Å", "from_the_defect_Å": 5.22, "in_the_perfect_film": "O at 1.83, 1.88, 1.91, 2.03 and 2.17 Å; nearest metal Ga at 2.93 Å", "moved_from_there_Å": 0.03, "spin_in_s,_p_and_d": {"r²SCAN": "0.003 0.001 0.001", "LAK": "0.002 0.001 0.001", "HSE06": "0.002 0.001 0.001"}, "isotropic_coupling_MHz": {"r²SCAN": 53.7, "LAK": 45.6, "HSE06": 42.3}, "principal_values_MHz": {"r²SCAN": [52.6, 52.8, 55.6], "LAK": [44.5, 44.7, 47.8], "HSE06": [41.2, 41.4, 44.2]}}], "ESR_pattern's_standard_deviation_mT": {"whole": {"r²SCAN": 118.0, "LAK": 123.3, "HSE06": 120.0}, "without_the_nucleus_that_adds_most": {"r²SCAN": 7.5, "LAK": 6.4, "HSE06": 6.1}}, "run_times": ["r²SCAN single point with spin, and hyperfine couplings, in VASP (179 atoms): 2,219 s on 16 vCPUs (AMD EPYC).", "LAK single point with spin, and hyperfine couplings, in VASP (179 atoms): 2,467 s on 16 vCPUs (AMD EPYC).", "HSE06 single point with spin, and hyperfine couplings, in VASP (179 atoms): 3,724 s on 32 vCPUs (AMD EPYC)."]}